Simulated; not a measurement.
{"material": "amorphous Ga₀.₆Sr₀.₄O₁.₃ on 4H-SiC", "family": "amorphous insulators on GaN and silicon carbide", "design": {"channel": "4H-SiC", "host": "Ga", "guest": "Sr", "share": 0.4, "nitrogen": 0}, "what": "one periodic stack of amorphous Ga₀.₆Sr₀.₄O₁.₃ and 4H-SiC(0001), with two interfaces", "formula": "Ga28Sr19C120H24O73Si120", "method": "Quenched from the melt with the learned potential PET-MAD, and partly relaxed in r²SCAN with the channel's inner planes held. The barriers use this stack's line-up, HSE06 edges for the channel, and dielectric-dependent PBE0 edges for the vibrating glass. The channel is two mirrored halves, whose backs are capped with hydrogen and face each other across a gap.", "check_against_measurements": {"summary": "Barriers for holes were compared with 18 photoemission values from three groups, mostly of simple oxides on GaN. A change of insulator within one group's values was 0.63 eV off, against 1.03 eV for predicting no change, but among the metal oxides alone it was hardly better than predicting no change. Barriers for electrons failed the same check (1.6 eV off, no better than no change), and oxynitrides, the interface's own dipole and the other properties are unchecked.", "properties": {"barrier for holes": {"bar": "missed, with an error in a change of 0.63 eV, where 0.5 was allowed and predicting no change gives 1.03", "least_change_taken_as_resolved": "0.65 eV"}}, "failed": {"barrier for electrons": "an error in a change of 1.63 eV, against a bar of 0.50 and 1.60 for predicting no change"}}, "known_limit": "Against 12 measured cases on GaN and SiC, ten of this method's conduction edges were within about 0.8 eV, as often high as low. MgO's was about 3 eV too low, and that of an oxide of Al and Ti 1.5 eV too high. So a change in the barrier for electrons between insulators was no better than predicting none.", "caveats": ["By our own rule, a cell is partly crystallised if its cations' strongest Bragg peak is over half a perfect crystal's. Glassy ones have 0.15 to 0.4 of it, and some lie between.", "The hybrid's gaps of these glasses can miss those of real films by about 2 eV either way. Silica's is 9.9 eV against a measured 8.9 (Afanas'ev and Stesmans, 2000), and MgO's barriers on GaN are 2.3 eV for holes and 0.1 for electrons, against a measured 1.2 and 2.8 (Supardan and colleagues, 2019)."], "quench_ps": 13.8, "partly_crystallised": false, "strongest_bragg_peak_of_the_cations": 0.264, "barriers_ev": {"electrons": -0.763, "holes": 2.637}, "r2scan_gap_at_one_k_point_ev": 1.559, "largest_force_left_ev_angstrom": 0.058, "structure_from_learned_potential": {"lattice_angstrom": [[9.228, 5.328, 0.0], [-9.228, 5.328, 0.0], [0.0, 0.0, 47.622]], "sites_fractional": [["Si", 1.0, 0.5035, 0.5747], ["Si", 0.1612, 0.8331, 0.5744], ["Si", 0.9992, 0.9976, 0.5754], ["Si", 0.1653, 0.3321, 0.5764], ["Si", 0.3341, 0.6737, 0.5763], ["Si", 0.3339, 0.1641, 0.5752], ["Si", 0.4981, 0.4995, 0.5757], ["Si", 0.6683, 0.8365, 0.5785], ["Si", 0.5011, 0.003, 0.5746], ["Si", 0.6702, 0.3399, 0.5772], ["Si", 0.832, 0.6688, 0.5746], ["Si", 0.831, 0.1683, 0.5767], ["C", 0.167, 0.6694, 0.5619], ["C", 0.3311, 0.9979, 0.5619], ["C", 0.1668, 0.167, 0.5626], ["C", 0.3314, 0.5025, 0.5636], ["C", 0.5022, 0.8358, 0.5628], ["C", 0.5009, 0.334, 0.5628], ["C", 0.6639, 0.6674, 0.563], ["C", 0.8334, 0.0016, 0.5631], ["C", 0.6663, 0.1713, 0.5628], ["C", 0.833, 0.5021, 0.5619], ["C", 0.9981, 0.8332, 0.5612], ["C", 0.0005, 0.3347, 0.5631], ["Si", 0.167, 0.6672, 0.5224], ["Si", 0.3328, 0.9995, 0.5224], ["Si", 0.1665, 0.1669, 0.5228], ["Si", 0.3328, 0.5005, 0.5231], ["Si", 0.5008, 0.8336, 0.523], ["Si", 0.5007, 0.3335, 0.5229], ["Si", 0.6658, 0.6669, 0.5231], ["Si", 0.8329, 0.0001, 0.5233], ["Si", 0.6667, 0.1678, 0.523], ["Si", 0.8327, 0.4999, 0.5226], ["Si", 0.9996, 0.8332, 0.5221], ["Si", 0.0002, 0.3331, 0.523], ["C", 0.1667, 0.5, 0.5095], ["C", 0.3333, 0.8333, 0.5095], ["C", 0.1667, 1.0, 0.5095], ["C", 0.3333, 0.3333, 0.5095], ["C", 0.5, 0.6667, 0.5095], ["C", 0.5, 0.1667, 0.5095], ["C", 0.6667, 0.5, 0.5095], ["C", 0.8333, 0.8333, 0.5095], ["C", 0.6667, 1.0, 0.5095], ["C", 0.8333, 0.3333, 0.5095], ["C", 0.0, 0.6667, 0.5095], ["C", 0.0, 0.1667, 0.5095], ["Si", 0.1667, 0.5, 0.4697], ["Si", 0.3333, 0.8333, 0.4697], ["Si", 0.1667, 1.0, 0.4697], ["Si", 0.3333, 0.3333, 0.4697], ["Si", 0.5, 0.6667, 0.4697], ["Si", 0.5, 0.1667, 0.4697], ["Si", 0.6667, 0.5, 0.4697], ["Si", 0.8333, 0.8333, 0.4697], ["Si", 0.6667, 1.0, 0.4697], ["Si", 0.8333, 0.3333, 0.4697], ["Si", 0.0, 0.6667, 0.4697], ["Si", 0.0, 0.1667, 0.4697], ["C", 0.1667, 0.6667, 0.4565], ["C", 0.3333, 0.0, 0.4565], ["C", 0.1667, 0.1667, 0.4565], ["C", 0.3333, 0.5, 0.4565], ["C", 0.5, 0.8333, 0.4565], ["C", 0.5, 0.3333, 0.4565], ["C", 0.6667, 0.6667, 0.4565], ["C", 0.8333, 0.0, 0.4565], ["C", 0.6667, 0.1667, 0.4565], ["C", 0.8333, 0.5, 0.4565], ["C", 0.0, 0.8333, 0.4565], ["C", 0.0, 0.3333, 0.4565], ["Si", 0.1667, 0.6667, 0.4168], ["Si", 0.3333, 0.0, 0.4168], ["Si", 0.1667, 0.1667, 0.4168], ["Si", 0.3333, 0.5, 0.4168], ["Si", 0.5, 0.8333, 0.4168], ["Si", 0.5, 0.3333, 0.4168], ["Si", 0.6667, 0.6667, 0.4168], ["Si", 0.8333, 0.0, 0.4168], ["Si", 0.6667, 0.1667, 0.4168], ["Si", 0.8333, 0.5, 0.4168], ["Si", 0.0, 0.8333, 0.4168], ["Si", 0.0, 0.3333, 0.4168], ["C", 1.0, 0.5, 0.4037], ["C", 0.1667, 0.8333, 0.4037], ["C", 0.0, 0.0, 0.4037], ["C", 0.1667, 0.3333, 0.4037], ["C", 0.3333, 0.6667, 0.4037], ["C", 0.3333, 0.1667, 0.4037], ["C", 0.5, 0.5, 0.4037], ["C", 0.6667, 0.8333, 0.4037], ["C", 0.5, 1.0, 0.4037], ["C", 0.6667, 0.3333, 0.4037], ["C", 0.8333, 0.6667, 0.4037], ["C", 0.8333, 0.1667, 0.4037], ["Si", 1.0, 0.5, 0.364], ["Si", 0.1667, 0.8333, 0.364], ["Si", 0.0, 0.0, 0.364], ["Si", 0.1667, 0.3333, 0.364], ["Si", 0.3333, 0.6667, 0.364], ["Si", 0.3333, 0.1667, 0.364], ["Si", 0.5, 0.5, 0.364], ["Si", 0.6667, 0.8333, 0.364], ["Si", 0.5, 1.0, 0.364], ["Si", 0.6667, 0.3333, 0.364], ["Si", 0.8333, 0.6667, 0.364], ["Si", 0.8333, 0.1667, 0.364], ["C", 0.1667, 0.6667, 0.3507], ["C", 0.3333, 0.0, 0.3507], ["C", 0.1667, 0.1667, 0.3507], ["C", 0.3333, 0.5, 0.3507], ["C", 0.5, 0.8333, 0.3507], ["C", 0.5, 0.3333, 0.3507], ["C", 0.6667, 0.6667, 0.3507], ["C", 0.8333, 0.0, 0.3507], ["C", 0.6667, 0.1667, 0.3507], ["C", 0.8333, 0.5, 0.3507], ["C", 0.0, 0.8333, 0.3507], ["C", 0.0, 0.3333, 0.3507], ["H", 0.1667, 0.6667, 0.3283], ["H", 0.3333, 0.0, 0.3283], ["H", 0.1667, 0.1667, 0.3283], ["H", 0.3333, 0.5, 0.3283], ["H", 0.5, 0.8333, 0.3283], ["H", 0.5, 0.3333, 0.3283], ["H", 0.6667, 0.6667, 0.3283], ["H", 0.8333, 0.0, 0.3283], ["H", 0.6667, 0.1667, 0.3283], ["H", 0.8333, 0.5, 0.3283], ["H", 0.0, 0.8333, 0.3283], ["H", 0.0, 0.3333, 0.3283], ["Si", 0.9941, 0.5046, 0.0], ["Si", 0.165, 0.834, 0.0005], ["Si", 0.0007, 0.0018, 0.0006], ["Si", 0.1693, 0.3314, 0.0], ["Si", 0.3312, 0.6671, 0.0002], ["Si", 0.3342, 0.167, 0.9999], ["Si", 0.4991, 0.5022, 0.0012], ["Si", 0.668, 0.8368, 0.0002], ["Si", 0.5076, 0.0023, 0.9986], ["Si", 0.6655, 0.3364, 0.0], ["Si", 0.8317, 0.6672, 0.0015], ["Si", 0.8388, 0.1755, 0.998], ["C", 0.1653, 0.6679, 0.013], ["C", 0.3359, 0.0009, 0.0121], ["C", 0.1675, 0.1653, 0.0136], ["C", 0.3329, 0.501, 0.0135], ["C", 0.4997, 0.8331, 0.0133], ["C", 0.4982, 0.3343, 0.0131], ["C", 0.6658, 0.6684, 0.0135], ["C", 0.8347, 0.0042, 0.0124], ["C", 0.6698, 0.1715, 0.0126], ["C", 0.8294, 0.5008, 0.0143], ["C", 0.9986, 0.8344, 0.0137], ["C", 0.0044, 0.3398, 0.0125], ["Si", 0.1666, 0.6667, 0.0528], ["Si", 0.3341, 0.0003, 0.0523], ["Si", 0.1667, 0.1662, 0.053], ["Si", 0.3331, 0.5002, 0.053], ["Si", 0.5, 0.8335, 0.0527], ["Si", 0.4996, 0.3332, 0.053], ["Si", 0.6663, 0.6669, 0.0531], ["Si", 0.8334, 0.001, 0.0524], ["Si", 0.6675, 0.1676, 0.0523], ["Si", 0.8325, 0.4996, 0.0533], ["Si", 0.9998, 0.8337, 0.0532], ["Si", 0.0006, 0.3345, 0.0523], ["C", 0.1667, 0.5, 0.066], ["C", 0.3333, 0.8333, 0.066], ["C", 0.1667, 1.0, 0.066], ["C", 0.3333, 0.3333, 0.066], ["C", 0.5, 0.6667, 0.066], ["C", 0.5, 0.1667, 0.066], ["C", 0.6667, 0.5, 0.066], ["C", 0.8333, 0.8333, 0.066], ["C", 0.6667, 1.0, 0.066], ["C", 0.8333, 0.3333, 0.066], ["C", 0.0, 0.6667, 0.066], ["C", 0.0, 0.1667, 0.066], ["Si", 0.1667, 0.5, 0.1057], ["Si", 0.3333, 0.8333, 0.1057], ["Si", 0.1667, 1.0, 0.1057], ["Si", 0.3333, 0.3333, 0.1057], ["Si", 0.5, 0.6667, 0.1057], ["Si", 0.5, 0.1667, 0.1057], ["Si", 0.6667, 0.5, 0.1057], ["Si", 0.8333, 0.8333, 0.1057], ["Si", 0.6667, 1.0, 0.1057], ["Si", 0.8333, 0.3333, 0.1057], ["Si", 0.0, 0.6667, 0.1057], ["Si", 0.0, 0.1667, 0.1057], ["C", 0.1667, 0.6667, 0.119], ["C", 0.3333, 0.0, 0.119], ["C", 0.1667, 0.1667, 0.119], ["C", 0.3333, 0.5, 0.119], ["C", 0.5, 0.8333, 0.119], ["C", 0.5, 0.3333, 0.119], ["C", 0.6667, 0.6667, 0.119], ["C", 0.8333, 0.0, 0.119], ["C", 0.6667, 0.1667, 0.119], ["C", 0.8333, 0.5, 0.119], ["C", 0.0, 0.8333, 0.119], ["C", 0.0, 0.3333, 0.119], ["Si", 0.1667, 0.6667, 0.1586], ["Si", 0.3333, 0.0, 0.1586], ["Si", 0.1667, 0.1667, 0.1586], ["Si", 0.3333, 0.5, 0.1586], ["Si", 0.5, 0.8333, 0.1586], ["Si", 0.5, 0.3333, 0.1586], ["Si", 0.6667, 0.6667, 0.1586], ["Si", 0.8333, 0.0, 0.1586], ["Si", 0.6667, 0.1667, 0.1586], ["Si", 0.8333, 0.5, 0.1586], ["Si", 0.0, 0.8333, 0.1586], ["Si", 0.0, 0.3333, 0.1586], ["C", 1.0, 0.5, 0.1717], ["C", 0.1667, 0.8333, 0.1717], ["C", 0.0, 0.0, 0.1717], ["C", 0.1667, 0.3333, 0.1717], ["C", 0.3333, 0.6667, 0.1717], ["C", 0.3333, 0.1667, 0.1717], ["C", 0.5, 0.5, 0.1717], ["C", 0.6667, 0.8333, 0.1717], ["C", 0.5, 1.0, 0.1717], ["C", 0.6667, 0.3333, 0.1717], ["C", 0.8333, 0.6667, 0.1717], ["C", 0.8333, 0.1667, 0.1717], ["Si", 1.0, 0.5, 0.2115], ["Si", 0.1667, 0.8333, 0.2115], ["Si", 0.0, 0.0, 0.2115], ["Si", 0.1667, 0.3333, 0.2115], ["Si", 0.3333, 0.6667, 0.2115], ["Si", 0.3333, 0.1667, 0.2115], ["Si", 0.5, 0.5, 0.2115], ["Si", 0.6667, 0.8333, 0.2115], ["Si", 0.5, 1.0, 0.2115], ["Si", 0.6667, 0.3333, 0.2115], ["Si", 0.8333, 0.6667, 0.2115], ["Si", 0.8333, 0.1667, 0.2115], ["C", 0.1667, 0.6667, 0.2247], ["C", 0.3333, 0.0, 0.2247], ["C", 0.1667, 0.1667, 0.2247], ["C", 0.3333, 0.5, 0.2247], ["C", 0.5, 0.8333, 0.2247], ["C", 0.5, 0.3333, 0.2247], ["C", 0.6667, 0.6667, 0.2247], ["C", 0.8333, 0.0, 0.2247], ["C", 0.6667, 0.1667, 0.2247], ["C", 0.8333, 0.5, 0.2247], ["C", 0.0, 0.8333, 0.2247], ["C", 0.0, 0.3333, 0.2247], ["H", 0.1667, 0.6667, 0.2472], ["H", 0.3333, 0.0, 0.2472], ["H", 0.1667, 0.1667, 0.2472], ["H", 0.3333, 0.5, 0.2472], ["H", 0.5, 0.8333, 0.2472], ["H", 0.5, 0.3333, 0.2472], ["H", 0.6667, 0.6667, 0.2472], ["H", 0.8333, 0.0, 0.2472], ["H", 0.6667, 0.1667, 0.2472], ["H", 0.8333, 0.5, 0.2472], ["H", 0.0, 0.8333, 0.2472], ["H", 0.0, 0.3333, 0.2472], ["Sr", 0.9512, 0.429, 0.8622], ["Ga", 0.5037, 0.2124, 0.7785], ["O", 0.3418, 0.9564, 0.8394], ["O", 0.5911, 0.1903, 0.701], ["O", 0.4852, 0.4837, 0.6104], ["O", 0.6532, 0.9812, 0.796], ["Sr", 0.675, 0.669, 0.8833], ["O", 0.6645, 0.8284, 0.9658], ["O", 0.107, 0.7485, 0.8002], ["O", 0.3983, 0.0104, 0.7768], ["O", 0.9608, 0.1263, 0.8204], ["O", 0.0575, 0.2026, 0.9155], ["Sr", 0.263, 0.3222, 0.8081], ["Ga", 0.9994, 0.8323, 0.9474], ["Sr", 0.735, 0.0435, 0.9278], ["O", 0.5258, 0.7735, 0.8574], ["O", 0.2404, 0.4975, 0.8926], ["O", 0.6725, 0.2799, 0.7607], ["Ga", 0.329, 0.8582, 0.6254], ["Ga", 0.261, 0.937, 0.8043], ["O", 0.1824, 0.3163, 0.9663], ["Ga", 0.682, 0.086, 0.7108], ["O", 0.6872, 0.3595, 0.6122], ["Sr", 0.5711, 0.7062, 0.8088], ["O", 0.7081, 0.996, 0.6799], ["O", 0.2733, 0.3613, 0.7227], ["Ga", 0.8193, 0.5133, 0.9421], ["Ga", 0.9436, 0.7121, 0.8213], ["Ga", 0.8565, 0.4958, 0.6324], ["O", 0.1881, 0.6138, 0.8414], ["Sr", 0.9388, 0.1029, 0.6424], ["O", 0.9079, 0.7168, 0.9158], ["Ga", 0.4404, 0.4178, 0.7437], ["Sr", 0.3222, 0.0843, 0.6869], ["O", 0.5254, 0.722, 0.914], ["O", 0.8477, 0.8024, 0.8089], ["O", 0.4292, 0.5159, 0.7738], ["O", 0.6606, 0.3101, 0.8618], ["O", 0.9719, 0.5177, 0.9665], ["Sr", 0.8655, 0.2233, 0.7755], ["O", 0.0126, 0.9995, 0.9653], ["O", 0.1561, 0.8342, 0.6101], ["O", 0.8651, 0.4144, 0.9132], ["O", 0.8811, 0.3759, 0.6599], ["Ga", 0.2169, 0.3179, 0.8931], ["O", 0.1615, 0.0345, 0.7974], ["O", 0.0256, 0.9387, 0.6664], ["O", 0.3379, 0.1618, 0.6094], ["O", 0.4983, 0.5082, 0.9656], ["O", 0.5908, 0.4595, 0.7217], ["Ga", 0.9675, 0.1077, 0.8595], ["Ga", 0.6874, 0.3597, 0.7241], ["O", 0.6711, 0.8347, 0.6122], ["Ga", 0.4987, 0.677, 0.9504], ["O", 0.2905, 0.7838, 0.8922], ["O", 0.8897, 0.9236, 0.8752], ["Ga", 0.4893, 0.3508, 0.9442], ["Ga", 0.9672, 0.3938, 0.696], ["Sr", 0.6205, 0.0313, 0.8464], ["O", 0.549, 0.1181, 0.9047], ["O", 0.1726, 0.3253, 0.6118], ["Sr", 0.0798, 0.4256, 0.9368], ["Ga", 0.997, 0.8308, 0.6331], ["O", 0.4915, 0.2593, 0.8149], ["Ga", 0.2216, 0.7835, 0.8577], ["O", 0.4025, 0.571, 0.6691], ["Ga", 0.3897, 0.6843, 0.8847], ["O", 0.138, 0.9799, 0.9182], ["Ga", 0.9608, 0.99, 0.7979], ["Ga", 0.2833, 0.3942, 0.6849], ["O", 0.658, 0.3572, 0.9655], ["Ga", 0.1843, 0.6208, 0.8031], ["Sr", 0.978, 0.0693, 0.7081], ["O", 0.3402, 0.1774, 0.9644], ["O", 0.0436, 0.7808, 0.858], ["Sr", 0.4443, 0.7865, 0.6895], ["O", 0.3572, 0.735, 0.7839], ["O", 0.8506, 0.1758, 0.8712], ["O", 0.003, 0.516, 0.6088], ["O", 0.0808, 0.3009, 0.6787], ["O", 0.1022, 0.4392, 0.7889], ["O", 0.8704, 0.2189, 0.7224], ["O", 0.8369, 0.6716, 0.9667], ["Ga", 0.1625, 0.1585, 0.9415], ["O", 0.1791, 0.2152, 0.8601], ["O", 0.9077, 0.653, 0.6557], ["Sr", 0.0242, 0.7229, 0.6996], ["O", 0.3352, 0.8908, 0.6626], ["O", 0.8395, 0.6742, 0.6089], ["O", 0.8242, 0.1728, 0.6102], ["O", 0.5249, 0.0008, 0.9654], ["O", 0.1519, 0.578, 0.6993], ["O", 0.3271, 0.6923, 0.6109], ["Sr", 0.387, 0.1692, 0.8683], ["Ga", 0.6432, 0.419, 0.8326], ["O", 0.335, 0.2827, 0.6629], ["O", 0.3301, 0.6583, 0.9654], ["Sr", 0.3461, 0.9416, 0.9322], ["O", 0.8567, 0.1917, 0.9647], ["O", 0.8786, 0.48, 0.7178], ["O", 0.001, 0.0763, 0.7622], ["O", 0.3411, 0.2822, 0.9159], ["O", 0.4916, 0.003, 0.609], ["O", 0.1458, 0.9711, 0.7251], ["Sr", 0.6412, 0.6544, 0.6438], ["Ga", 0.6772, 0.308, 0.9003], ["O", 0.5552, 0.519, 0.8428], ["Sr", 0.1579, 0.5101, 0.6441], ["Ga", 0.1755, 0.0704, 0.7568], ["Ga", 0.0105, 0.8668, 0.8898], ["O", 0.5514, 0.9253, 0.7336], ["O", 0.6389, 0.4492, 0.9177], ["Sr", 0.6513, 0.1596, 0.6453], ["Sr", 0.2345, 0.5424, 0.7457], ["Ga", 0.5051, 0.9163, 0.7709], ["O", 0.8392, 0.518, 0.825], ["Ga", 0.3345, 0.3134, 0.6257], ["O", 0.0037, 0.9812, 0.6093], ["O", 0.1515, 0.8307, 0.9663], ["O", 0.3575, 0.2331, 0.7615]]}, "structure_after_r2scan": {"lattice_angstrom": [[9.228, 5.328, 0.0], [-9.228, 5.328, 0.0], [0.0, 0.0, 47.622]], "sites_fractional": [["Si", 0.0009, 0.5016, 0.5745], ["Si", 0.1628, 0.832, 0.5739], ["Si", 0.9999, 0.9958, 0.575], ["Si", 0.1662, 0.3313, 0.576], ["Si", 0.3345, 0.671, 0.5755], ["Si", 0.3342, 0.1632, 0.575], ["Si", 0.4994, 0.4989, 0.5753], ["Si", 0.6681, 0.836, 0.5776], ["Si", 0.5011, 0.0014, 0.5742], ["Si", 0.671, 0.3377, 0.5772], ["Si", 0.8326, 0.6678, 0.5748], ["Si", 0.8324, 0.1662, 0.5763], ["C", 0.1673, 0.6677, 0.5618], ["C", 0.3319, 0.9977, 0.5618], ["C", 0.1672, 0.1659, 0.5625], ["C", 0.3324, 0.501, 0.5633], ["C", 0.5018, 0.8347, 0.5623], ["C", 0.5019, 0.333, 0.5629], ["C", 0.665, 0.6667, 0.5629], ["C", 0.8345, 0.0004, 0.5628], ["C", 0.6671, 0.1696, 0.5629], ["C", 0.8337, 0.5011, 0.5622], ["C", 0.9987, 0.8315, 0.5611], ["C", 0.001, 0.3334, 0.5629], ["Si", 0.1669, 0.6669, 0.5223], ["Si", 0.3329, 0.9995, 0.5223], ["Si", 0.1664, 0.1666, 0.5228], ["Si", 0.333, 0.5003, 0.523], ["Si", 0.5007, 0.8334, 0.5228], ["Si", 0.501, 0.3333, 0.523], ["Si", 0.6661, 0.6667, 0.523], ["Si", 0.8332, 0.9999, 0.5231], ["Si", 0.6668, 0.1675, 0.523], ["Si", 0.8328, 0.4997, 0.5227], ["Si", 0.9996, 0.8328, 0.5221], ["Si", 0.0004, 0.3329, 0.523], ["C", 0.1667, 0.5, 0.5095], ["C", 0.3333, 0.8333, 0.5095], ["C", 0.1667, 1.0, 0.5095], ["C", 0.3333, 0.3333, 0.5095], ["C", 0.5, 0.6667, 0.5095], ["C", 0.5, 0.1667, 0.5095], ["C", 0.6667, 0.5, 0.5095], ["C", 0.8333, 0.8333, 0.5095], ["C", 0.6667, 1.0, 0.5095], ["C", 0.8333, 0.3333, 0.5095], ["C", 0.0, 0.6667, 0.5095], ["C", 0.0, 0.1667, 0.5095], ["Si", 0.1667, 0.5, 0.4697], ["Si", 0.3333, 0.8333, 0.4697], ["Si", 0.1667, 1.0, 0.4697], ["Si", 0.3333, 0.3333, 0.4697], ["Si", 0.5, 0.6667, 0.4697], ["Si", 0.5, 0.1667, 0.4697], ["Si", 0.6667, 0.5, 0.4697], ["Si", 0.8333, 0.8333, 0.4697], ["Si", 0.6667, 1.0, 0.4697], ["Si", 0.8333, 0.3333, 0.4697], ["Si", 0.0, 0.6667, 0.4697], ["Si", 0.0, 0.1667, 0.4697], ["C", 0.1667, 0.6667, 0.4565], ["C", 0.3333, 0.0, 0.4565], ["C", 0.1667, 0.1667, 0.4565], ["C", 0.3333, 0.5, 0.4565], ["C", 0.5, 0.8333, 0.4565], ["C", 0.5, 0.3333, 0.4565], ["C", 0.6667, 0.6667, 0.4565], ["C", 0.8333, 0.0, 0.4565], ["C", 0.6667, 0.1667, 0.4565], ["C", 0.8333, 0.5, 0.4565], ["C", 0.0, 0.8333, 0.4565], ["C", 0.0, 0.3333, 0.4565], ["Si", 0.1667, 0.6667, 0.4168], ["Si", 0.3333, 0.0, 0.4168], ["Si", 0.1667, 0.1667, 0.4168], ["Si", 0.3333, 0.5, 0.4168], ["Si", 0.5, 0.8333, 0.4168], ["Si", 0.5, 0.3333, 0.4168], ["Si", 0.6667, 0.6667, 0.4168], ["Si", 0.8333, 0.0, 0.4168], ["Si", 0.6667, 0.1667, 0.4168], ["Si", 0.8333, 0.5, 0.4168], ["Si", 0.0, 0.8333, 0.4168], ["Si", 0.0, 0.3333, 0.4168], ["C", 1.0, 0.5, 0.4037], ["C", 0.1667, 0.8333, 0.4037], ["C", 0.0, 0.0, 0.4037], ["C", 0.1667, 0.3333, 0.4037], ["C", 0.3333, 0.6667, 0.4037], ["C", 0.3333, 0.1667, 0.4037], ["C", 0.5, 0.5, 0.4037], ["C", 0.6667, 0.8333, 0.4037], ["C", 0.5, 1.0, 0.4037], ["C", 0.6667, 0.3333, 0.4037], ["C", 0.8333, 0.6667, 0.4037], ["C", 0.8333, 0.1667, 0.4037], ["Si", 1.0, 0.5, 0.364], ["Si", 0.1667, 0.8333, 0.364], ["Si", 0.0, 0.0, 0.364], ["Si", 0.1667, 0.3333, 0.364], ["Si", 0.3333, 0.6667, 0.364], ["Si", 0.3333, 0.1667, 0.364], ["Si", 0.5, 0.5, 0.364], ["Si", 0.6667, 0.8333, 0.364], ["Si", 0.5, 1.0, 0.364], ["Si", 0.6667, 0.3333, 0.364], ["Si", 0.8333, 0.6667, 0.364], ["Si", 0.8333, 0.1667, 0.364], ["C", 0.1667, 0.6667, 0.3507], ["C", 0.3333, 0.0, 0.3507], ["C", 0.1667, 0.1667, 0.3507], ["C", 0.3333, 0.5, 0.3507], ["C", 0.5, 0.8333, 0.3507], ["C", 0.5, 0.3333, 0.3507], ["C", 0.6667, 0.6667, 0.3507], ["C", 0.8333, 0.0, 0.3507], ["C", 0.6667, 0.1667, 0.3507], ["C", 0.8333, 0.5, 0.3507], ["C", 0.0, 0.8333, 0.3507], ["C", 0.0, 0.3333, 0.3507], ["H", 0.1667, 0.6667, 0.3283], ["H", 0.3333, 0.0, 0.3283], ["H", 0.1667, 0.1667, 0.3283], ["H", 0.3333, 0.5, 0.3283], ["H", 0.5, 0.8333, 0.3283], ["H", 0.5, 0.3333, 0.3283], ["H", 0.6667, 0.6667, 0.3283], ["H", 0.8333, 0.0, 0.3283], ["H", 0.6667, 0.1667, 0.3283], ["H", 0.8333, 0.5, 0.3283], ["H", 0.0, 0.8333, 0.3283], ["H", 0.0, 0.3333, 0.3283], ["Si", 0.9938, 0.5021, 0.0], ["Si", 0.1643, 0.8313, 0.0004], ["Si", 0.9995, 0.9982, 0.0004], ["Si", 0.1691, 0.3288, 1.0], ["Si", 0.3302, 0.6647, 0.0003], ["Si", 0.3332, 0.1639, 0.0001], ["Si", 0.4984, 0.4992, 0.0013], ["Si", 0.6667, 0.8336, 0.0001], ["Si", 0.5071, 0.9998, 0.9986], ["Si", 0.6646, 0.3332, 0.0003], ["Si", 0.8309, 0.6643, 0.0013], ["Si", 0.8381, 0.1729, 0.9981], ["C", 0.1647, 0.6658, 0.0129], ["C", 0.3353, 0.9984, 0.012], ["C", 0.1663, 0.1623, 0.0135], ["C", 0.3325, 0.4988, 0.0133], ["C", 0.4992, 0.831, 0.0132], ["C", 0.4974, 0.3317, 0.0131], ["C", 0.6655, 0.666, 0.0134], ["C", 0.8338, 0.0015, 0.0121], ["C", 0.6692, 0.169, 0.0125], ["C", 0.8289, 0.4984, 0.0142], ["C", 0.9979, 0.8319, 0.0136], ["C", 0.0041, 0.3375, 0.0123], ["Si", 0.1665, 0.6663, 0.0528], ["Si", 0.3339, 0.9997, 0.0523], ["Si", 0.1664, 0.1655, 0.053], ["Si", 0.3329, 0.4999, 0.053], ["Si", 0.4998, 0.833, 0.0527], ["Si", 0.4993, 0.3328, 0.053], ["Si", 0.6663, 0.6665, 0.0531], ["Si", 0.8333, 0.0005, 0.0524], ["Si", 0.6674, 0.1672, 0.0523], ["Si", 0.8324, 0.4992, 0.0533], ["Si", 0.9995, 0.8332, 0.0531], ["Si", 0.0008, 0.3343, 0.0523], ["C", 0.1667, 0.5, 0.066], ["C", 0.3333, 0.8333, 0.066], ["C", 0.1667, 1.0, 0.066], ["C", 0.3333, 0.3333, 0.066], ["C", 0.5, 0.6667, 0.066], ["C", 0.5, 0.1667, 0.066], ["C", 0.6667, 0.5, 0.066], ["C", 0.8333, 0.8333, 0.066], ["C", 0.6667, 1.0, 0.066], ["C", 0.8333, 0.3333, 0.066], ["C", 0.0, 0.6667, 0.066], ["C", 0.0, 0.1667, 0.066], ["Si", 0.1667, 0.5, 0.1057], ["Si", 0.3333, 0.8333, 0.1057], ["Si", 0.1667, 1.0, 0.1057], ["Si", 0.3333, 0.3333, 0.1057], ["Si", 0.5, 0.6667, 0.1057], ["Si", 0.5, 0.1667, 0.1057], ["Si", 0.6667, 0.5, 0.1057], ["Si", 0.8333, 0.8333, 0.1057], ["Si", 0.6667, 1.0, 0.1057], ["Si", 0.8333, 0.3333, 0.1057], ["Si", 0.0, 0.6667, 0.1057], ["Si", 0.0, 0.1667, 0.1057], ["C", 0.1667, 0.6667, 0.119], ["C", 0.3333, 0.0, 0.119], ["C", 0.1667, 0.1667, 0.119], ["C", 0.3333, 0.5, 0.119], ["C", 0.5, 0.8333, 0.119], ["C", 0.5, 0.3333, 0.119], ["C", 0.6667, 0.6667, 0.119], ["C", 0.8333, 0.0, 0.119], ["C", 0.6667, 0.1667, 0.119], ["C", 0.8333, 0.5, 0.119], ["C", 0.0, 0.8333, 0.119], ["C", 0.0, 0.3333, 0.119], ["Si", 0.1667, 0.6667, 0.1586], ["Si", 0.3333, 0.0, 0.1586], ["Si", 0.1667, 0.1667, 0.1586], ["Si", 0.3333, 0.5, 0.1586], ["Si", 0.5, 0.8333, 0.1586], ["Si", 0.5, 0.3333, 0.1586], ["Si", 0.6667, 0.6667, 0.1586], ["Si", 0.8333, 0.0, 0.1586], ["Si", 0.6667, 0.1667, 0.1586], ["Si", 0.8333, 0.5, 0.1586], ["Si", 0.0, 0.8333, 0.1586], ["Si", 0.0, 0.3333, 0.1586], ["C", 1.0, 0.5, 0.1717], ["C", 0.1667, 0.8333, 0.1717], ["C", 0.0, 0.0, 0.1717], ["C", 0.1667, 0.3333, 0.1717], ["C", 0.3333, 0.6667, 0.1717], ["C", 0.3333, 0.1667, 0.1717], ["C", 0.5, 0.5, 0.1717], ["C", 0.6667, 0.8333, 0.1717], ["C", 0.5, 1.0, 0.1717], ["C", 0.6667, 0.3333, 0.1717], ["C", 0.8333, 0.6667, 0.1717], ["C", 0.8333, 0.1667, 0.1717], ["Si", 1.0, 0.5, 0.2115], ["Si", 0.1667, 0.8333, 0.2115], ["Si", 0.0, 0.0, 0.2115], ["Si", 0.1667, 0.3333, 0.2115], ["Si", 0.3333, 0.6667, 0.2115], ["Si", 0.3333, 0.1667, 0.2115], ["Si", 0.5, 0.5, 0.2115], ["Si", 0.6667, 0.8333, 0.2115], ["Si", 0.5, 1.0, 0.2115], ["Si", 0.6667, 0.3333, 0.2115], ["Si", 0.8333, 0.6667, 0.2115], ["Si", 0.8333, 0.1667, 0.2115], ["C", 0.1667, 0.6667, 0.2247], ["C", 0.3333, 0.0, 0.2247], ["C", 0.1667, 0.1667, 0.2247], ["C", 0.3333, 0.5, 0.2247], ["C", 0.5, 0.8333, 0.2247], ["C", 0.5, 0.3333, 0.2247], ["C", 0.6667, 0.6667, 0.2247], ["C", 0.8333, 0.0, 0.2247], ["C", 0.6667, 0.1667, 0.2247], ["C", 0.8333, 0.5, 0.2247], ["C", 0.0, 0.8333, 0.2247], ["C", 0.0, 0.3333, 0.2247], ["H", 0.1667, 0.6667, 0.2472], ["H", 0.3333, 0.0, 0.2472], ["H", 0.1667, 0.1667, 0.2472], ["H", 0.3333, 0.5, 0.2472], ["H", 0.5, 0.8333, 0.2472], ["H", 0.5, 0.3333, 0.2472], ["H", 0.6667, 0.6667, 0.2472], ["H", 0.8333, 0.0, 0.2472], ["H", 0.6667, 0.1667, 0.2472], ["H", 0.8333, 0.5, 0.2472], ["H", 0.0, 0.8333, 0.2472], ["H", 0.0, 0.3333, 0.2472], ["Sr", 0.9521, 0.4184, 0.8632], ["Ga", 0.5045, 0.198, 0.7787], ["O", 0.3374, 0.9439, 0.8399], ["O", 0.5909, 0.1774, 0.701], ["O", 0.4882, 0.4854, 0.6101], ["O", 0.6547, 0.9675, 0.7974], ["Sr", 0.6701, 0.6549, 0.8841], ["O", 0.662, 0.8228, 0.9654], ["O", 0.1075, 0.7338, 0.8001], ["O", 0.4, 0.9961, 0.7774], ["O", 0.9719, 0.1156, 0.8183], ["O", 0.0507, 0.1877, 0.9162], ["Sr", 0.2634, 0.3069, 0.8084], ["Ga", 0.998, 0.8249, 0.947], ["Sr", 0.7309, 0.0333, 0.9296], ["O", 0.5166, 0.7558, 0.8577], ["O", 0.227, 0.4794, 0.8916], ["O", 0.6733, 0.2639, 0.7609], ["Ga", 0.3311, 0.8502, 0.6246], ["Ga", 0.2605, 0.9227, 0.8044], ["O", 0.1827, 0.3122, 0.9662], ["Ga", 0.6834, 0.0747, 0.7113], ["O", 0.6887, 0.3534, 0.6125], ["Sr", 0.5726, 0.6922, 0.8097], ["O", 0.7095, 0.9808, 0.681], ["O", 0.2855, 0.3603, 0.7227], ["Ga", 0.8164, 0.5033, 0.943], ["Ga", 0.9433, 0.6972, 0.8211], ["Ga", 0.8586, 0.4852, 0.6325], ["O", 0.1867, 0.6029, 0.8419], ["Sr", 0.9573, 0.1118, 0.641], ["O", 0.9036, 0.7098, 0.9153], ["Ga", 0.4466, 0.4086, 0.7447], ["Sr", 0.313, 0.0694, 0.6831], ["O", 0.5156, 0.7037, 0.9141], ["O", 0.8494, 0.7864, 0.807], ["O", 0.4294, 0.5016, 0.775], ["O", 0.6597, 0.298, 0.8624], ["O", 0.9722, 0.5135, 0.9662], ["Sr", 0.8672, 0.2077, 0.7757], ["O", 0.0109, 0.9928, 0.9648], ["O", 0.1599, 0.8321, 0.6097], ["O", 0.8615, 0.4045, 0.9136], ["O", 0.8851, 0.3648, 0.6599], ["Ga", 0.2074, 0.301, 0.8933], ["O", 0.1627, 0.0191, 0.7958], ["O", 0.0288, 0.9325, 0.6654], ["O", 0.3374, 0.161, 0.6094], ["O", 0.497, 0.5027, 0.9655], ["O", 0.6024, 0.4558, 0.724], ["Ga", 0.9665, 0.0933, 0.8573], ["Ga", 0.6883, 0.3454, 0.7244], ["O", 0.6693, 0.8369, 0.6113], ["Ga", 0.4952, 0.6693, 0.951], ["O", 0.2849, 0.7694, 0.8927], ["O", 0.8866, 0.9092, 0.873], ["Ga", 0.4862, 0.3443, 0.9445], ["Ga", 0.9696, 0.382, 0.6962], ["Sr", 0.614, 0.016, 0.8478], ["O", 0.5479, 0.1046, 0.9041], ["O", 0.1749, 0.3257, 0.6116], ["Sr", 0.0743, 0.4133, 0.9372], ["Ga", 0.9996, 0.8242, 0.632], ["O", 0.4927, 0.2466, 0.815], ["Ga", 0.2181, 0.7714, 0.8582], ["O", 0.4037, 0.567, 0.669], ["Ga", 0.3803, 0.666, 0.885], ["O", 0.1386, 0.9701, 0.917], ["Ga", 0.9629, 0.9737, 0.7963], ["Ga", 0.2879, 0.3901, 0.685], ["O", 0.6558, 0.3517, 0.9656], ["Ga", 0.1857, 0.6072, 0.8037], ["Sr", 0.97, 0.05, 0.7068], ["O", 0.3384, 0.172, 0.9644], ["O", 0.0398, 0.7675, 0.8576], ["Sr", 0.4401, 0.7764, 0.6913], ["O", 0.3581, 0.7211, 0.7842], ["O", 0.8533, 0.1657, 0.8683], ["O", 0.0052, 0.5103, 0.6087], ["O", 0.0851, 0.295, 0.6797], ["O", 0.1032, 0.4258, 0.7896], ["O", 0.8724, 0.2065, 0.7225], ["O", 0.8353, 0.6659, 0.9663], ["Ga", 0.1617, 0.1521, 0.9423], ["O", 0.177, 0.2008, 0.8601], ["O", 0.9279, 0.6479, 0.6548], ["Sr", 0.0234, 0.7094, 0.7002], ["O", 0.3359, 0.876, 0.6619], ["O", 0.8384, 0.6733, 0.6093], ["O", 0.8284, 0.1684, 0.6099], ["O", 0.526, 0.9984, 0.9653], ["O", 0.1549, 0.5685, 0.7004], ["O", 0.3283, 0.6856, 0.6102], ["Sr", 0.3848, 0.1572, 0.8692], ["Ga", 0.6434, 0.4052, 0.8331], ["O", 0.3352, 0.2791, 0.6623], ["O", 0.3283, 0.6556, 0.9653], ["Sr", 0.3444, 0.9289, 0.9327], ["O", 0.8566, 0.1894, 0.9647], ["O", 0.8786, 0.4652, 0.7174], ["O", 0.0005, 0.0589, 0.7606], ["O", 0.3381, 0.2749, 0.9159], ["O", 0.4906, 0.9999, 0.6087], ["O", 0.1493, 0.9619, 0.7236], ["Sr", 0.6422, 0.6632, 0.6426], ["Ga", 0.6739, 0.2967, 0.901], ["O", 0.5562, 0.5057, 0.8432], ["Sr", 0.1617, 0.5112, 0.6443], ["Ga", 0.1789, 0.0591, 0.7554], ["Ga", 0.0077, 0.8572, 0.8893], ["O", 0.5584, 0.9165, 0.735], ["O", 0.6344, 0.4374, 0.9176], ["Sr", 0.6564, 0.1462, 0.6446], ["Sr", 0.2335, 0.5278, 0.7464], ["Ga", 0.5079, 0.9031, 0.772], ["O", 0.8385, 0.5036, 0.8249], ["Ga", 0.339, 0.3158, 0.6251], ["O", 0.0051, 0.9772, 0.6089], ["O", 0.1503, 0.8265, 0.9661], ["O", 0.3606, 0.2204, 0.761]]}, "definitions": "The barrier for holes is the channel's valence edge less the insulator's, and that for electrons is the insulator's conduction edge less the channel's. By our own rule, the glass's valence edge passes over one filled level for every 20 anions, which in oxides usually puts it 0.2 to 0.7 eV under the highest, and with nitrogen can put it further. Its conduction edge passes over up to as many empty levels that are spread over fewer than ten atoms.", "run_times": ["r²SCAN and HSE06 on the channel's crystal (8 atoms): 8 s on 16 vCPUs (Intel Xeon).", "melt, quench and vibrations of the glass with PET-MAD, 6 runs (115 atoms): 1,985 to 2,246 s each on 4 vCPUs (AMD EPYC).", "r²SCAN relaxation of the glass in the DFT code, 6 runs (115 atoms): 296 to 980 s each on 16 vCPUs (AMD EPYC, Intel Xeon).", "levels of the glass in the DFT code, once with HSE06 and twice with dielectric-dependent PBE0, 6 runs (115 atoms): 406 to 691 s each on 16 vCPUs (AMD EPYC, Intel Xeon).", "melt and quench of the insulator on the channel with PET-MAD, 10 runs (288 atoms): 1,038 to 6,557 s each on 16 vCPUs (AMD EPYC).", "r²SCAN relaxation of the stack in the DFT code, 10 runs (384 atoms): 240 to 430 s each on 16 vCPUs (AMD EPYC)."]}